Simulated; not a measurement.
{"formula": "Mg2V2O7", "space_group": "P-1", "property": "point defect", "of": {"defect": "interstitial V"}, "method": {"name": "HSE06 supercell at one k-point, with the atoms relaxed from where r²SCAN left them after a search in PBEsol, and corrected for its size, with r²SCAN's changes of energy in a larger supercell of 176 atoms", "program": "VASP 6.6.1, with our DFT code for the band gap and the permittivities, and pydefect 0.10.1 for the correction", "known_error": "This sort of defect wasn't checked systematically, but donors' levels deeper than 0.1 eV were 0.3 eV from measured ones on average, and anion vacancies' 0.5 eV; those tests had no larger supercell and no relaxation in the hybrid."}, "notes": ["Charges from +5 to −1 were calculated, in a supercell of 88 atoms whose images lie 10.5 Å apart. There, at one mean-value k-point, away from Γ, VASP relaxed 104 defect structures with PBEsol, and then, with r²SCAN, the best at each charge that the defect held. A relaxation stops, often at its first step in the second functional, once it is predicted to gain under 4 meV more in the first or 8 meV in the second, and that gain is counted. One that runs out of steps may have up to 50 meV left. The size correction (after Kumagai and Oba) uses a static permittivity of 7.6 to 18.7 by axis.", "In such a compound of V, HSE06's gap may be too wide as well as too narrow, and the levels' depths err with it.", "The remaining notes are on the crystal's structure and ground state.", "A real form can lie above another if it is made at high pressure or temperature. DFT can also misrank two forms, as r²SCAN puts rutile above anatase, and hcp Co above bcc.", "In our tests on thirteen oxides of pentavalent V, the gap in r²SCAN was from 13% narrower than the measured one to 30% wider, and more often wider."], "caution": "Some of these results are doubtful; see the notes after them.", "values": {"host_band_gap_eV": 4.47, "stable_charges": null, "transition_levels": [{"charges": "+5/+4", "above_valence_band_eV": null, "below_conduction_band_eV": null}, {"charges": "+4/+3", "above_valence_band_eV": null, "below_conduction_band_eV": null}, {"charges": "+3/+2", "above_valence_band_eV": null, "below_conduction_band_eV": null}, {"charges": "+2/0", "above_valence_band_eV": null, "below_conduction_band_eV": null}]}, "structure": {"cell": {"a": 4.93, "b": 5.407, "c": 10.593, "alpha": 101.01, "beta": 102.38, "gamma": 98.56}, "sites": [["Mg", "2i", 0.012, 0.2896, 0.084], ["Mg", "2i", 0.0738, 0.2869, 0.5832], ["V", "2i", 0.3575, 0.2905, 0.8634], ["V", "2i", 0.4621, 0.1524, 0.3598], ["O", "2i", 0.1325, 0.4599, 0.7863], ["O", "2i", 0.1925, 0.0784, 0.933], ["O", "2i", 0.2095, 0.0543, 0.4379], ["O", "2i", 0.2642, 0.6147, 0.5402], ["O", "2i", 0.2929, 0.5813, 0.0449], ["O", "2i", 0.317, 0.2636, 0.2345], ["O", "2i", 0.3981, 0.1193, 0.7096]], "relaxed_in": "r²SCAN", "starting_structure": "a measured one from the Crystallography Open Database"}, "ground_state": {"method": "r²SCAN", "program": "our DFT code", "energy_above_hull_meV_per_atom": 9, "magnetic_order": "none"}, "notes_on_the_results": {"notes": ["VASP then relaxed the perfect cell and seven of the defect's structures in HSE06, on the same lattice. The perfect cell's atoms moved by up to 0.02 Å, which gained 0.27 eV, and the defect's structures were given the same moves beforehand. The valence-band top is the perfect cell's highest level, moved by r²SCAN's step from its k-point to the true top. The gap of 4.47 eV is HSE06's by our DFT code on r²SCAN's structure, plus the 0.15 eV by which relaxing widened it at the cell's k-point.", "A charge of −1 isn't counted, since its last carriers may belong to the host, and stay near the defect only in so small a cell. But it may be a real state of the defect.", "With r²SCAN, VASP also relaxed the states that are stable or nearly so in a larger supercell, of 176 atoms whose images lie 13.2 Å apart, and corrected them likewise. That changed their energies by +0.24 eV at +5, +0.07 eV at +4, +0.01 eV at +3, −0.05 eV at +2, −0.02 eV at +1, −0.07 eV at 0 and +0.51 eV at −1. HSE06 wasn't run in that cell, and its energies at those charges are given the same changes. A still larger cell might move a level by up to as much again, either way.", "As the Fermi level rises through the gap, the defect's charge seems to go from +5 to +4, then +3, then +2, then 0, then −1. (+5/+4) isn't settled, and came out 0.82 eV above the valence-band top and 3.65 eV below the conduction-band bottom. (+4/+3) isn't settled, and came out 1.42 eV above the valence-band top and 3.05 eV below the conduction-band bottom. (+3/+2) isn't settled, and came out 1.90 eV above the valence-band top and 2.56 eV below the conduction-band bottom. (+2/0) isn't settled, and came out 2.83 eV above the valence-band top and 1.64 eV below the conduction-band bottom. It takes more than one electron at once (negative U), and there the charge +1 lies 0.15 eV higher. (0/−1) isn't settled, and came out 3.39 eV above the valence-band top and 1.08 eV below the conduction-band bottom.", "Counting from the valence-band top, the study from r²SCAN's energies, in HSE06's gap of 4.32 eV on r²SCAN's structure, has (+5/+4) at 1.10 eV; (+4/+3) at 1.65 eV; (+3/+2) at 2.12 eV; (+2/0) at 3.14 eV.", "At a charge of +3, with two unpaired electrons and 91% of the atoms' spin on one V, it has 6 O at 1.98 to 2.07 Å. At a charge of +2, with three unpaired electrons and 92% of the atoms' spin on two V, it has 6 O at 1.93 to 2.10 Å. At a charge of +4, with one unpaired electron and 87% of the atoms' spin on one V, it has 4 O at 1.66 to 1.99 Å, and one V atom has moved 1.2 Å away from it. At a charge of +5, it has 4 O at 1.64 to 1.80 Å, and one V atom has moved 1.2 Å away from it. At a charge of 0, with five unpaired electrons and 93% of the atoms' spin on four V, it has 5 O at 1.88 to 2.07 Å.", "The defect's own relaxation in HSE06 gained 0.10 eV at +5, 0.17 eV at +4, 0.07 eV at +3, 0.12 eV at +2, 0.28 eV at +1, 0.26 eV at 0 and 0.48 eV at −1.", "The following capture's numbers are only for information, and aren't settled, since its level isn't. At a charge of +3 the defect can capture an electron from the conduction-band bottom, which frees 2.56 eV. The atoms then move, by 2.3 amu^½ Å in mass-weighted distance, and give 1.00 eV to phonons, so the emission peaks at 1.56 eV. Of that relaxation, 0.24 eV is the correction for the cell's size, mostly for the ions' polarisation beyond it. The motion and its forces are only those within the cell. By the forces that set off that motion, the phonons' mean energy is 85 meV, and so the Huang–Rhys factor is 12. That makes the band 0.69 eV wide at half its height in the cold, and 0.71 eV at 300 K. The two states' parabolas cross 0.61 eV up, which is the classical barrier to capture without light. Any error in HSE06's gap passes into these energies.", "Where V has a partly filled d or f shell, its levels are less sure, since its starting structures and spins come from semilocal functionals, and a hybrid too can misplace such a shell. At a charge of −1 the host's own atoms have taken moments in the hybrid, which the runs without spin lack. That can make it far too stable, so these levels and energies can't be trusted. At a charge of +5 the correction for the cell's size is 3.9 eV. It takes the charge as a point, and hasn't been tested here at so high a charge, so what rests on that state is less sure than usual.", "Only its likeliest places were calculated, so a lower one may have been missed. At a charge of −1 the larger supercell changed the energy by far more than is usual, so the two cells may have relaxed to different structures, and the energies and levels there are less sure. Only the nearest neighbours are listed, so longer bonds may be left out.", "In r²SCAN another spin lay about as low at a charge of 0. The hybrid may not have been run with that spin, so such a charge may be more stable than it seems here.", "The remaining notes are on the crystal's structure and ground state.", "The crystal lies 9 meV per atom above another structure of this formula, a measured one (COD 9009746) in space group P2_1/c."]}, "run_times": {"this_property": ["Our DFT code, r²SCAN single point (22 atoms, 40 k-points): 23 s on 4 vCPUs (Intel Xeon).", "Our DFT code, HSE06 single point with band energies (22 atoms, 24 k-points, bands at 5 k-points): 97 s on 16 vCPUs (AMD EPYC).", "Our DFT code, r²SCAN single point with band energies (22 atoms, 84 k-points, bands at 4 k-points): 7 s on 16 vCPUs (AMD EPYC).", "Our DFT code, r²SCAN DFPT Γ-point phonons, permittivity and Born charges with their ground state (22 atoms, 40 k-points, further k-points of its own for the field's response): 5 s on one H100 GPU.", "pydefect, finite-size charge corrections, 122 runs: 2 to 4 s each on 4 vCPUs, summing to 5.0 min.", "Its runs, timed or not, include those on the perfect crystal, and the semilocal search for the defect's structures."]}}